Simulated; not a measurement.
{"formula": "K3LiNp2S6", "space_group": "C2/m", "property": "Mössbauer parameters", "of": {"nucleus": "237Np"}, "method": {"name": "r²SCAN+rVV10", "program": "dft", "known_error": "In our tests its isomer shifts missed 6 measured ones by 6 mm/s on average, of a range of 92."}, "notes": ["The parameters are for atoms at rest. They are calculated with harder PAW data than usual. Velocities are for the γ ray of 59.54 keV. The coupling is eQVzz, for the ground level's tabulated quadrupole moment Q of +3886 mb (Stone, IAEA, INDC(NDS)-0833, 2021).", "The isomer shift is against NpAl₂, from the density at the nucleus by a straight line that is fitted to the measured shifts of 6 sites. So few sites, of which only one is in a metal, make the known error itself unsure. The one of Np(VI) was missed by 16 mm/s when it was left out of the fit. We haven't compared this nucleus's calculated couplings with measured ones.", "Spin–orbit coupling is left out, which can move the gradients at and beside Np. In our tests it moved some heavy elements' by next to nothing, and Bi's in Bi₂Se₃ by over half.", "The gradients are those of the magnetic state, whose order, uneven filling of the orbitals or slight distortion can give a site a gradient or an asymmetry that the structure's symmetry forbids.", "The remaining notes are on the crystal's structure and ground state.", "A partly filled 5f shell has several states in r²SCAN, and a calculation can end in one that is up to 0.1 eV per atom above the lowest, with another gap and another ranking of the magnetic orders.", "The ground state's moments on neptunium are the spins alone, without the orbital moments that spin–orbit coupling brings. The real moments on neptunium, and their order, may be quite different, or they may vanish.", "r²SCAN puts the filled 5f levels of neptunium too high and the empty ones too low, so the real gap may be much wider than r²SCAN's.", "With spin–orbit coupling a gap in r²SCAN+rVV10 is usually too narrow, so it needn't be nearer the real one than the gap without.", "r²SCAN+rVV10 can choose the wrong magnetic order, or give one to a crystal that really has none."], "values": {"sites": {"Np": {"isomer_shift_mm_per_s": -4, "quadrupole_coupling_mm_per_s": null}}}, "structure": {"cell": {"a": 6.981, "b": 12.101, "c": 7.578, "beta": 107.7}, "sites": [["K", "2a", 0, 0, 0], ["K", "4g", 0, 0.341, 0], ["Li", "2d", 0, 0.5, 0.5], ["Np", "4h", 0, 0.1672, 0.5], ["S", "4i", 0.2211, 0, 0.6996], ["S", "8j", 0.2418, 0.3259, 0.704]], "relaxed_in": "r²SCAN+rVV10", "starting_structure": "a calculated one from the Alexandria database"}, "ground_state": {"method": "r²SCAN+rVV10", "program": "dft", "energy_above_hull_meV_per_atom": 1, "magnetic_order": "antiferromagnetic"}, "notes_on_the_results": {"notes": ["At Np the calculation gives a quadrupole coupling eQVzz of +22.55 mm/s, from Vzz = +11.5 at 56° to its shortest bond (to S) and η = 0.09, with Vzz in 10²¹ V/m².", "No quadrupole coupling is given as a value, since the f shell may be partly filled, and this calculation can't be relied on for which of its orbitals are filled.", "No hyperfine field is given, since at Np it usually comes mostly from the 5f electrons' orbital moment, which needs spin–orbit coupling."]}, "run_times": {"this_property": ["r²SCAN+rVV10 single point with electric field gradients (24 atoms, 90 k-points, spin-polarised, 800 eV cutoff): 25 min on 32 vCPUs (Intel Xeon)."]}}